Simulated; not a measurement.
{"formula": "BaEuCd4", "space_group": "P6/mmm", "property": "relaxed structure and formation energy", "method": {"name": "r²SCAN", "program": "dft", "known_error": "On alloys and other crystals with few anions or none in our tests, it missed measured formation enthalpies by 0.05 eV per atom and volumes by 1.5% on average. Its competing phases and elements may have used any of our builds. Put on one zero, their energies agreed within 0.13 meV per atom in nine of ten, but about one magnetic run in fifty ended in another state."}, "notes": ["A learned potential took the relaxation's first steps, and DFT finished it. No distortion of lower symmetry was looked for, except any that an order of spins or orbitals brings, so the crystal may be unstable against one.", "The hull is built from a list of measured and predicted phases of these elements, in the same method. Most of those were relaxed by a learned potential and then loosely by DFT, which in a few left the potential's cell as it was.", "The states at the Fermi level are averaged over about 0.1 eV.", "Our list of phases has no other structure of this formula, so none was compared.", "r²SCAN puts Eu's filled 4f levels too high, which narrows the gap of a compound of divalent Eu or closes it, and its volume can be 5% too small.", "r²SCAN can choose the wrong magnetic order in a metal."], "caution": "Some of these results are doubtful; see the notes after them.", "structure": {"cell": {"a": 5.11, "c": 7.999}, "sites": [["Ba", "1a", 0, 0, 0], ["Eu", "1b", 0, 0, 0.5], ["Cd", "4h", "1/3", "2/3", 0.2977]], "relaxed_in": "r²SCAN", "before_relaxation": {"source": "a guess, made by putting other elements into another crystal's structure, and relaxing or resizing it with learned potentials", "space_group": "P6/mmm", "cell": {"a": 5.089, "c": 8.053}, "sites": [["Ba", "1a", 0, 0, 0], ["Eu", "1b", 0, 0, 0.5], ["Cd", "4h", "1/3", "2/3", 0.301]]}}, "values": {"formation_energy_eV_per_atom": -0.385, "energy_above_hull_meV_per_atom": 0, "cohesive_energy_eV_per_atom": 1.8, "band_gap_eV": 0.0, "states_at_fermi_level_per_eV_per_atom": 0.68, "unenhanced_sommerfeld_coefficient_mJ_per_K2_per_mol_of_atoms": 1.6, "density_g_per_cm3": 6.78, "volume_Å3_per_atom": 30.15, "magnetic_order": "antiferromagnetic", "kind_of_order_is_decided_in_this_method": true, "net_moment_μB_per_formula_unit": 0.0, "dimensions_of_bonding": 3, "is_polar": false, "nearest_neighbours_Å": {"Cd–Cd": 2.95, "Eu–Cd": 3.36, "Ba–Cd": 3.79}, "neighbours": {"Ba": "12 Cd at 3.79 Å and 2 Eu at 4.00 Å", "Eu": "12 Cd at 3.36 Å and 2 Ba at 4.00 Å", "Cd": "4 Cd (3 at 2.95 and 1 at 3.24 Å), 3 Eu at 3.36 Å and 3 Ba at 3.79 Å"}, "lowest_mixture_of_other_formulas": [{"formula": "BaCd2", "space_group": "Imma", "share_of_atoms": 0.5, "formation_energy_eV_per_atom": -0.377, "structure_is_from": "the Materials Project"}, {"formula": "EuCd2", "space_group": "Imma", "share_of_atoms": 0.5, "formation_energy_eV_per_atom": -0.378, "structure_is_from": "the Materials Project"}], "energy_above_that_mixture_meV_per_atom": -8}, "notes_on_the_results": {"notes": ["The formation energy is relative to bcc Ba, distorted bcc Eu (antiferromagnetic in r²SCAN) and hcp Cd.", "The relaxed crystal is itself among the listed phases, one built by analogy with a form of BaCaCd₄.", "A non-collinear magnetic order, of which none was calculated, is likely to be lower.", "In its magnetic order, a distortion strains the crystal by up to 0.3%, which is averaged out in the structure that is given."]}, "run_times": {"relaxation_and_ground_state": ["The learned potential PET-OMat, first guess at the structure, which DFT may not use (6 atoms): 9 s on 4 vCPUs (AMD EPYC).", "r²SCAN single point, 6 runs (spin-polarised): from 15 s (6 atoms, 75 k-points) to 31 s (12 atoms, 192 k-points, light settings) on 4 vCPUs (Intel Xeon), summing to 2.2 min.", "r²SCAN single point, 4 runs (12 atoms, spin-polarised): from 7 s (160 k-points, light settings) to 48 s (300 k-points) on 16 vCPUs, summing to 98 s.", "r²SCAN relaxation, 4 runs (spin-polarised): from 17 s (6 atoms, 320 k-points, 5 steps) to 37 s (12 atoms, 300 k-points, 4 steps) on 16 vCPUs (Intel Xeon), summing to 1.8 min.", "r²SCAN single point with band energies (12 atoms, 300 k-points, bands at 137 k-points, spin-polarised): 94 s on 16 vCPUs (Intel Xeon).", "Together these used 89 vCPU-minutes."]}}